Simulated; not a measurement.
{"material": "Pm-3m SrMg(100) on P4/nmm ZrSiSe(001)", "family": "joints between two conductors", "design": {"substrate": "ZrSiSe", "film": "SrMg", "fit": 1}, "method": "One abrupt interface between two stoichiometric slabs in vacuum, at 0 K, with the film strained to the substrate. Indices are on the axes of each space group's standard setting. Each crystal was relaxed beforehand in r²SCAN+rVV10 in VASP. The learned potential PET-MAD ranked its faces and endings, and with D3 chose the arrangement, and but for magnetic metals and some other magnets set the film's thinning and inner displacements and each slab's far face, which DFT holds as they are. r²SCAN+rVV10 in our DFT code (PAW, 480 eV, dipole correction) relaxed up to 6 Å on each side of the interface, and the same atoms of each slab alone, for up to three pairs of endings. The values are those of the pair with the highest work of separation less the cost of its two cuts, which is the potential's less what the bare slabs gain in DFT.", "check_against_measurements": {"summary": "The works were compared with published values for 30 pairs. The 6 pairs of solid elements, whose values rest on estimated surface energies, were 0.27 J/m² off (root mean square), but the 24 of a metal on a carbide, nitride or boride, mostly measured as liquid drops and then raised by 28% (the median by which the solid metals' calculated surface energies exceed their liquids' measured surface tensions), were 1.3 J/m² too high on average, and their differences hardly beat predicting none (1.15 against 1.26 J/m²). The work functions of 41 faces, nearly all of elements, were 0.31 eV off, and 0.11 eV too low on average. Works between other compounds, and the distance, are unchecked. About a fifth of the library was added after this comparison: most of its magnets, ordered alloys and semimetals, every crystal of over 24 atoms, and those with Pr, Nd or a noble gas.", "properties": {"work of separation": {"bar": "missed, with an error in a change of 1.18 J/m², against a bar of 0.45 and 1.44 for predicting no change", "least_change_taken_as_resolved": "1.45 J/m²"}, "contact potential": {"bar": "missed, with an error in a change of 0.41 eV, against a bar of 0.30 and 0.82 for predicting no change", "least_change_taken_as_resolved": "0.45 eV"}}}, "warnings": ["Nothing tests how far the two crystals would react in time, or whether this interface could be grown. Other faces, endings or oxygen contents can give very different values."], "caution": "Some of these results are doubtful; see the notes after them.", "substrate": {"formula": "ZrSiSe", "space_group": "P4/nmm", "lattice_lengths_A": [3.61, 3.61, 8.538], "face": "(001)", "cells_in_the_ending": 1, "outer_planes_before_relaxing": "Se, Zr at 1.0 Å", "on_the_relaxed_bare_face": "each element's outermost atom lies at a depth of 0.0 Å for Se, 1.1 Å for Zr and 3.3 Å for Si", "bare_work_function_eV": 4.92}, "film": {"formula": "SrMg", "space_group": "Pm-3m", "lattice_lengths_A": [4.179, 4.179, 4.179], "face": "(100)", "cells_in_the_ending": 1, "outer_planes_before_relaxing": "Sr, Mg at 2.1 Å", "on_the_relaxed_bare_face": "each element's outermost atom lies at a depth of 0.0 Å for Sr and 2.1 Å for Mg", "note": "The lattice lengths are the unstrained crystal's, and the bare levels the strained film's.", "bare_work_function_eV": 2.73}, "fit": "4 cells of SrMg(100) on 5 of ZrSiSe(001), with [001] along [120], in 65.1 Å² and 84 atoms; the film is strained by −3.4% and −3.4% in the plane and +4.3% along its normal", "values": {"work_of_separation_J_per_m2": 1.26, "shortest_distance_across_A": 3.0, "contact_potential_eV": -2.18}, "standard_errors": {}, "definitions": {"work_of_separation_J_per_m2": "The energy to part the interface into two relaxed slabs, with the film still strained.", "shortest_distance_across_A": "The shortest distance between an atom of the substrate and one of the film.", "contact_potential_eV": "The film's work function less the substrate's, on the bare faces that join."}, "search": ["the learned potential PET-MAD, with D3's dispersion, relaxed 32 placings of 2 pairs of endings, and has a work of separation of 1.46 J/m² for this one", "ZrSiSe ends, before relaxing and in one cell of its face, in Se, Zr at 1.0 Å", "SrMg ends, before relaxing and in one cell of its face, in Sr, Mg at 2.1 Å"], "other_endings": ["in the same DFT with SrMg ending in Mg, Sr at 2.1 Å, which ranks 0.25 J/m² behind: contact potential −1.52 eV and work of separation 1.00 J/m², with a bare work function of 3.40 eV for SrMg and Mg–Se nearest across (its joined cell's furthest atom, of Sr, moved 1.25 Å; less sure, for a rearranged joined cell and a slab that may have changed form)"], "bonding": "shortest distance across 3.00 Å (Sr–Se, the film's atom first); contacts within 1.17 times their covalent radii and 0.7 Å of both atoms' shortest: Sr–Se 13.8 per nm² at 3.00–3.55 Å, Sr–Zr 3.1 per nm² at 3.63–3.69 Å", "structure": {"cell_A": [[3.61, 7.219, 0.0], [-7.219, 3.61, 0.0], [0.0, 0.0, 43.2]], "symbols": "Se Zr Si Si Zr Se Se Zr Si Si Zr Se Se Zr Si Si Zr Se Se Zr Si Si Zr Se Se Zr Si Si Zr Se Se Zr Si Si Zr Se Se Zr Si Si Zr Se Se Zr Si Si Zr Se Se Zr Si Si Zr Se Se Zr Si Si Zr Se Mg Sr Mg Sr Mg Sr Mg Sr Mg Sr Mg Sr Mg Sr Mg Sr Mg Sr Mg Sr Mg Sr Mg Sr", "substrate_atoms": 60, "positions_from_the_learned_potential_A": [[-1.81, 3.61, 7.38], [-3.61, 5.42, 8.51], [-3.61, 3.61, 10.65], [-1.81, 5.41, 10.65], [-1.8, 3.61, 12.81], [-3.61, 5.41, 13.84], [-1.8, 3.61, 16.0], [-3.61, 5.41, 17.04], [-3.61, 3.61, 19.19], [-1.81, 5.42, 19.2], [-1.8, 3.62, 21.31], [-3.69, 5.38, 22.49], [-1.81, 7.22, 7.38], [-3.61, 9.03, 8.51], [-3.61, 7.22, 10.65], [-1.81, 9.02, 10.65], [-1.8, 7.22, 12.81], [-3.61, 9.02, 13.84], [-1.8, 7.22, 16.0], [-3.61, 9.02, 17.04], [-3.61, 7.22, 19.18], [-1.8, 9.02, 19.19], [-1.82, 7.23, 21.3], [-3.61, 9.04, 22.67], [-5.42, 3.61, 7.38], [-0.0, 1.81, 8.51], [3.61, 7.22, 10.65], [-5.42, 5.41, 10.65], [-5.41, 3.61, 12.81], [-0.0, 1.8, 13.84], [-5.41, 3.61, 16.0], [-0.0, 1.8, 17.04], [-7.21, 3.61, 19.17], [-5.42, 5.41, 19.19], [-5.43, 3.59, 21.28], [0.04, 1.83, 22.49], [1.8, 3.61, 7.38], [-0.0, 5.42, 8.51], [-0.0, 3.61, 10.65], [1.8, 5.41, 10.65], [1.8, 3.61, 12.81], [-0.0, 5.41, 13.84], [1.8, 3.61, 16.0], [-0.0, 5.41, 17.04], [-0.0, 3.61, 19.19], [1.8, 5.41, 19.17], [1.82, 3.64, 21.28], [-0.02, 5.46, 22.56], [1.8, 7.22, 7.38], [-3.61, 1.81, 8.51], [-0.0, 7.22, 10.65], [-1.81, 1.8, 10.65], [1.8, 7.22, 12.81], [-3.61, 1.8, 13.84], [1.8, 7.22, 16.0], [-3.61, 1.8, 17.04], [-0.0, 7.22, 19.19], [-1.8, 1.81, 19.19], [1.83, 7.19, 21.26], [0.07, 8.96, 22.47], [-1.86, 3.24, 35.82], [-4.56, 2.34, 33.65], [-1.85, 3.25, 31.46], [-4.56, 2.34, 29.29], [-1.79, 3.16, 27.1], [-4.81, 2.74, 24.93], [-0.05, 6.85, 35.82], [-2.76, 5.95, 33.65], [-0.05, 6.86, 31.46], [-2.76, 5.95, 29.27], [0.07, 6.87, 27.28], [-2.25, 6.02, 24.98], [-5.47, 5.05, 35.82], [-0.95, 0.53, 33.65], [-5.46, 5.05, 31.46], [-0.94, 0.55, 29.38], [-5.56, 5.07, 27.28], [2.19, 7.66, 24.75], [-3.66, 8.66, 35.82], [0.85, 4.14, 33.65], [-3.66, 8.66, 31.46], [0.84, 4.15, 29.34], [-3.74, 8.71, 27.18], [1.06, 3.73, 24.82]], "relaxed_positions_A": [[-1.81, 3.61, 7.38], [-3.61, 5.42, 8.51], [-3.61, 3.61, 10.65], [-1.81, 5.41, 10.65], [-1.8, 3.61, 12.81], [-3.61, 5.41, 13.84], [-1.8, 3.61, 16.0], [-3.61, 5.41, 17.04], [-3.61, 3.61, 19.2], [-1.81, 5.41, 19.2], [-1.81, 3.61, 21.32], [-3.68, 5.4, 22.54], [-1.81, 7.22, 7.38], [-3.61, 9.03, 8.51], [-3.61, 7.22, 10.65], [-1.81, 9.02, 10.65], [-1.8, 7.22, 12.81], [-3.61, 9.02, 13.84], [-1.8, 7.22, 16.0], [-3.61, 9.02, 17.04], [-3.61, 7.22, 19.19], [-1.8, 9.02, 19.2], [-1.82, 7.22, 21.3], [-3.61, 9.04, 22.65], [-5.42, 3.61, 7.38], [-0.0, 1.81, 8.51], [3.61, 7.22, 10.65], [-5.42, 5.41, 10.65], [-5.41, 3.61, 12.81], [0.0, 1.8, 13.84], [-5.41, 3.61, 16.0], [0.0, 1.8, 17.04], [-7.22, 3.61, 19.19], [-5.41, 5.41, 19.19], [-5.42, 3.59, 21.29], [0.03, 1.82, 22.51], [1.8, 3.61, 7.38], [-0.0, 5.42, 8.51], [-0.0, 3.61, 10.65], [1.8, 5.41, 10.65], [1.8, 3.61, 12.81], [0.0, 5.41, 13.84], [1.8, 3.61, 16.0], [0.0, 5.41, 17.04], [-0.01, 3.61, 19.2], [1.8, 5.41, 19.18], [1.81, 3.62, 21.27], [-0.01, 5.45, 22.57], [1.8, 7.22, 7.38], [-3.61, 1.81, 8.51], [-0.0, 7.22, 10.65], [-1.81, 1.8, 10.65], [1.8, 7.22, 12.81], [-3.61, 1.8, 13.84], [1.8, 7.22, 16.0], [-3.61, 1.8, 17.04], [-0.01, 7.22, 19.19], [-1.8, 1.81, 19.19], [1.82, 7.2, 21.26], [0.05, 8.97, 22.5], [-1.87, 3.24, 35.93], [-4.57, 2.34, 33.76], [-1.86, 3.25, 31.57], [-4.57, 2.34, 29.39], [-1.75, 3.12, 27.25], [-4.78, 2.77, 25.04], [-0.06, 6.85, 35.93], [-2.77, 5.95, 33.76], [-0.06, 6.86, 31.57], [-2.78, 5.94, 29.34], [0.12, 6.87, 27.43], [-2.21, 6.01, 25.09], [-5.48, 5.05, 35.93], [-0.97, 0.54, 33.76], [-5.47, 5.05, 31.57], [-0.95, 0.54, 29.55], [-5.65, 5.08, 27.43], [2.19, 7.69, 24.84], [-3.67, 8.66, 35.93], [0.84, 4.14, 33.76], [-3.67, 8.66, 31.57], [0.83, 4.16, 29.48], [-3.78, 8.76, 27.32], [1.09, 3.72, 24.9]], "largest_force_eV_per_A": 0.04}, "notes_on_the_results": {"warnings": ["ZrSiSe has few states at its Fermi level, which its faces, strain or doping can therefore move, and it's calculated without spin–orbit coupling."]}, "run_times": ["structure search with the learned potential PET-MAD and D3 (84 atoms): 87 s on 16 vCPUs (Intel Xeon).", "r²SCAN+rVV10 relaxation of a slab in our DFT code, 2 runs (60 to 84 atoms): 28 to 115 s each on 16 vCPUs (AMD EPYC).", "r²SCAN+rVV10 single point of a slab in our DFT code (84 atoms): 227 s on 60 vCPUs (Intel Xeon).", "r²SCAN+rVV10 single point of a slab in our DFT code (60 atoms): 260 s on 16 vCPUs (Intel Xeon).", "r²SCAN+rVV10 relaxation of a slab in our DFT code, 3 runs (24 to 84 atoms): 95 to 335 s each on 16 vCPUs (AMD EPYC).", "r²SCAN+rVV10 single point of a slab in our DFT code, 2 runs (24 atoms): 197 to 219 s each on 16 vCPUs (Intel Xeon).", "r²SCAN+rVV10 single point of a slab in our DFT code (84 atoms): 819 s on 60 vCPUs (Intel Xeon)."]}